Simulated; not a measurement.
{"formula": "Ca2Au9Zn2Sn", "space_group": "C222", "property": "plasma frequency and Fermi velocity", "method": {"name": "r²SCAN", "program": "The DFT code and BoltzTraP2 26.3.1", "known_error": "In our tests on 28 metals, its plasma frequencies missed the measured ones by 13% in the median and were mostly too high, most of all in the magnets Fe and FeSn, at 1.7 and 2.6 times the measured."}, "notes": ["BoltzTraP2 interpolated the bands from 2496 irreducible k-points. The sums over the Fermi surface are at 300 K, without spin–orbit coupling. The plasma frequency is Drude's, unscreened. All electrons are taken to have one mean free path λ, which isn't calculated. Correlations that make electrons heavier are left out."], "values": {"plasma_frequency_eV": 4.06, "rms_fermi_velocity_1e5_m_per_s": 5.66, "resistivity_times_mean_free_path_1e-16_ohm_m2": 19.3, "lowest_plasma_frequency_eV": 3.74, "highest_plasma_frequency_eV": 4.3, "resistivity_times_mean_free_path_along_best_axis_1e-16_ohm_m2": 17.5, "resistivity_times_mean_free_path_along_worst_axis_1e-16_ohm_m2": 23.4}, "structure": {"cell": {"a": 5.371, "b": 10.027, "c": 10.016}, "sites": [["Ca", "4k", 0.25, 0.25, 0.243], ["Au", "2a", 0, 0, 0], ["Au", "4k", 0.25, 0.25, 0.5478], ["Au", "4k", 0.25, 0.25, 0.9443], ["Au", "8l", 0.2492, 0.0519, 0.7499], ["Zn", "2b", 0, 0.5, 0], ["Zn", "2d", 0, 0, 0.5], ["Sn", "2c", 0.5, 0, 0.5]], "relaxed_in": "r²SCAN", "starting_structure": "a calculated one, made by putting other elements into a structure from the Materials Project or the Crystallography Open Database and relaxing it with the learned potential PET-OMat"}, "ground_state": {"method": "r²SCAN", "program": "dft", "energy_above_hull_meV_per_atom": 33, "magnetic_order": "none"}, "notes_on_the_results": {"notes": ["The plasma frequency is 4.30 eV along c, 4.12 along b and 3.74 along a, with a root mean square of 4.06. On their own k-mesh, these sums have 0.38 states per eV and atom at the Fermi level.", "The resistivity times λ is 17.5 × 10⁻¹⁶ Ω m² along b, 18.1 along c and 23.4 along a, with a harmonic mean of 19.3."]}, "run_times": {"this_property": ["r²SCAN single point with band energies, 13 runs (14 atoms, 180 k-points): from 23 s (bands at 65 k-points) to 4.2 min (bands at 624 k-points) on 16 vCPUs, summing to 19 min.", "BoltzTraP2, band interpolation and Boltzmann transport, 5 runs (14 atoms, 7 bands): from 5 s (65 irreducible k-points) to 33 s (2,496 irreducible k-points) on 4 vCPUs (Intel Xeon), summing to 63 s.", "Together these used 5.2 vCPU-hours."]}}